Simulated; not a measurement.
{"reaction": "[TaF₄(OH)₂]⁻ + HF ⇌ [TaF₅(OH)]⁻ + H₂O", "what": "Exchange of hydroxide, oxide or water for HF, to give Ta(V) with 5 × fluoride, at a net charge of −1", "ligand": {"name": "fluoride", "as_a_neutral_molecule": "HF", "SMILES_without_its_movable_protons,_and_with_its_donors_numbered": "[F-:1]"}, "about": "An equilibrium in water at 25 °C and infinite dilution, of the sort that decides what wet etches, cleans and polishes dissolve and keep in solution. A complex here has one central atom, and is given in its lowest form found, with whatever number of bound waters that has. Ions and ligands are crossed to fill series, so many of these species would really precipitate, polymerise or react further, or form too slowly to be seen, and none of that is considered.", "series": ["Exchange of hydroxide, oxide or water for HF, to give M(V) with 5 × fluoride, at a net charge of −1", "Exchange of hydroxide, oxide or water for L, with a charge of 0, to give Ta(V) with 5 × L, at a net charge of −1", "Exchange of hydroxide, oxide or water for HF, to give Ta(V) with n × fluoride, at a net charge of −1", "Exchange of hydroxide, oxide or water for HF, to give Ta(V) with 5 × fluoride, at a net charge of q"], "method": {"solvent": "There are two models of the water, both inside a continuum. The fuller one gives each solute 12 explicit outer waters, beyond any that are bound to its centre. The other has no outer waters. The continuum has no hydrogen bonds, and hydrates small or highly charged ions too weakly, so without outer waters a reaction that neutralises charge is often too favourable by many powers of ten.", "structures": "The learned potential OrbMol-v2, with a cheap continuum and corrections from DFT, searched the number of bound waters, the donors, the protons' places, the shape and the conformation. The lowest forms were then relaxed in B3LYP-D4 by PySCF, in C-PCM water with SMD's radii, with def2-SVP on H to F, def2-TZVP on heavier atoms (less the main groups' f functions), and diffuse functions on N, chalcogens and halogens. They were ranked by their free energy in ωB97M-V, the main method, less 8 kJ/mol for each bound water, which is our estimate of its gain from outer waters. The lowest was given outer waters, as were any close second and any likely form with one or two more bound waters, which may last only among outer ones. The lowest of those was then taken, by that method and the potential's vibrations, or by DFT's own where those were in doubt. It's used in every method. The model with no outer waters uses the form from which that cluster was begun, which needn't be its own lowest. Except under its clusters, a species is described below as it is with no outer waters.", "outer_waters": "The learned potential searched about 250 arrangements of the outer waters on that form, and B3LYP-D4 relaxed the whole of the likeliest cluster in which the solute keeps its protons and ligands. Its vibrations are from one-sided differences of DFT's forces, less the potential's estimate of their anharmonic error. A solute X has the chemical potential of X(H₂O)₁₂, less that of (H₂O)₁₂ at a twelfth of the liquid's concentration. One minimum so stands for the liquid's many arrangements. Bound waters may come off as it relaxes, which leaves more than 12 outer ones, and those further ones are subtracted at water's own chemical potential. The solute's conformation isn't searched again among the waters, so it may keep an inner hydrogen bond that they would really open. A free ligand, or an ion with only water's ligands, usually has the mean of two or three independent searches. Any CCSD(T) value with outer waters is ωB97M-V's, plus what CCSD(T) changes in the reaction without them, in which each proton is for this counted as H₃O⁺ less H₂O. There is none if a species has another form among the waters.", "free_energies": "All methods share the terms for nuclear motion: a rigid rotor with B3LYP-D4's unscaled harmonic vibrations, from differences of its forces, with Grimme's free-rotor entropy for modes under about 100 cm⁻¹. Small imaginary wavenumbers, which waters' nearly free turns often give, count as real. The terms include the spin's multiplicity and the symmetry number, which for a complex and its clusters is that of its donors on the nearest ideal polyhedron, halved if it's chiral and its ligand isn't. A linear complex has the whole molecule's, if that is larger. Other forms, conformers and orbital degeneracy aren't counted. Solutes are at 1 mol/L, and water is the pure liquid.", "stand_ins": "So it searched again, with a closed-shell element standing in for the centre, for the forms and outer waters of [TaF₄(OH)₂]⁻, and for the forms and outer waters of [TaF₅(OH)]⁻. DFT relaxed both results with the real element, and the second was taken if it was clearly lower or a new form.", "energies": "Final energies are single points by PySCF, in the def2-TZVPD basis with density fitting, in SMD's continuum of water at 25 °C, with SMD18's radii for Br and I and at least 2 Å for each metal. Elements past Kr have def2's scalar-relativistic core potentials, and there is no other relativity, no spin–orbit coupling and no counterpoise correction. The second continuum is C-PCM, with 1.2 times the van der Waals radii (1.32 Å for H, and at least 2.4 Å for metals) and no surface tensions. The values in a vacuum are on the same structures. There most ions with two or more negative charges don't bind their last electrons, which only the basis holds in. CCSD(T) is a composite estimate of its basis limit in a vacuum, with ωB97M-V's solvation energy added: Hartree–Fock in quadruple zeta, MP2's correlation extrapolated from triple and quadruple zeta (both by PySCF), and Psi4's DLPNO-CCSD(T) less its local MP2 in triple zeta, with its normal cut-offs, but for a tight one on pairs and looser ones on triples. The bases are jun-cc-pV(n+d)Z for H, B to F and Al to Cl, cc-pwCVnZ for the d block, and aug-cc-pwCVnZ less its highest diffuse shell for the heavier p block, with core potentials from Cu on. The d block's outer cores and the heavier p block's d shells are correlated, and other cores are frozen. On 14 small reactions of ours, the local approximation was 0.014 eV (0.6% of their mean size) from canonical CCSD(T) on average, and at most 0.04 eV (3%), and bound every complex a little too weakly. The local approximation can err more for a metal's oxo ions than for other species. On seven such reactions it was within 0.04 eV of canonical CCSD(T) for four, and off by 1.0, 2.2 and 2.3 powers of ten for the rest, the last being for HMnO₄'s pKa with no outer waters, which it puts at −2.0 against the canonical −4.3 (about 50% off).", "water": "With outer waters, a water molecule's chemical potential is the step from (H₂O)₁₂ to (H₂O)₁₃, by the means of about 16 searches of each. Without them, it's that of one molecule in the continuum, at 55.34 mol/L.", "properties": "Charges, spins and Wiberg's bond orders are of ωB97M-V's orbitals in SMD, in intrinsic atomic orbitals that are built on the free atoms' Hartree–Fock orbitals. The frontier levels are that calculation's too, where the lowest empty one is often a diffuse state, and the dipole is about the centre of mass.", "tests": "Of 464 species that were searched again with twice the starts, 13 came out over 14 kJ/mol lower with outer waters, which is 2.5 powers of ten in a constant, and 13 as much higher. The largest fall was 25 kJ/mol. Of 925 searches of outer waters on ions that had several, 1 ended over 25 kJ/mol above their middle one, or the lower of two. Such a stray is left out, but wouldn't be noticed in a complex with a ligand, which nearly always has only one. In 189 reactions with no outer waters, ωB97M-V/def2-QZVPPD was 2.9 kJ/mol from the main method on average (4.2% of their free energies' mean size). In 189 reactions with no outer waters, ωB97M-V by Psi4 was 0.9 kJ/mol from the main method on average (1.3% of their free energies' mean size).", "runs": "The runs below include those on rival forms, whose warnings needn't apply to the forms that are used."}, "results": [{"model": "with 12 outer waters", "equation": "[TaF₄(OH)₂]⁻ + HF ⇌ [TaF₅(OH)]⁻ + H₂O", "known_error": "We found too few measured constants of this sort to check it. As a rough guide, this is the check of our binding constants. Against 553 binding constants that were measured, or follow from measured constants, ωB97M-V's values with 12 outer waters were 2.5 powers of ten off on average (50% of their mean size), with a mean error of +1.8.", "scatter": "Independent searches of one solute's outer waters scatter by about 6 kJ/mol, which here is a standard deviation of about 1.5 in the value.", "log₁₀ K of exchange": {"ωB97M-V": 3.5, "PBE0-D3(BJ)": 3.5, "r²SCAN-D4": 2.7, "CCSD(T)": 3.4}, "agreement": "The 4 methods agree in sign, and span 0.8, or 23% of ωB97M-V's value. They share the structures and the model of the water, whose errors aren't in that spread."}, {"model": "with no outer waters", "equation": "[TaF₄(OH)₂]⁻ + HF ⇌ [TaF₅(OH)]⁻ + H₂O", "known_error": "We found too few measured constants of this sort to check it. As a rough guide, this is the check of our binding constants. Against 553 binding constants that were measured, or follow from measured constants, ωB97M-V's values with no outer waters were 9.3 powers of ten off on average (185% of their mean size), with a mean error of +9.3.", "log₁₀ K of exchange": {"ωB97M-V": 7.8, "PBE0-D3(BJ)": 7.7, "r²SCAN-D4": 8.3, "LC-ωPBE-D3(BJ)": 8.3, "CCSD(T)": 7.7}, "agreement": "The 5 methods agree in sign, and span 0.6, or 8% of ωB97M-V's value. They share the structures and the model of the water, whose errors aren't in that spread.", "in_another_continuum": {"ωB97M-V in C-PCM": 7.9}}], "free_energy's_parts_kJ_per_mol": {"ωB97M-V energy in a vacuum": -75.2, "ωB97M-V SMD solvation": 15.6, "B3LYP-D4 nuclear motion, with spin and symmetry": 14.9, "total with no outer waters": -44.8, "ωB97M-V change to the model with outer waters": 24.8, "total with 12 outer waters": -19.9}, "species": [{"species": "[TaF₄(OH)₂]⁻", "spin": "singlet", "coordination_number": 6, "shape": "octahedral", "opposite_each_other": ["F and F", "F and OH", "F and OH"], "bonds_to_the_centre": [{"donor": "F", "B3LYP-D4_lengths_Å": [1.951, 1.952, 1.965, 1.966], "ωB97M-V_bond_orders": [0.65, 0.65, 0.63, 0.63]}, {"donor": "OH", "B3LYP-D4_lengths_Å": [1.937, 1.937], "ωB97M-V_bond_orders": [0.88, 0.88]}], "ωB97M-V_charges_e": {"Ta": 2.14, "F, on average": -0.58, "OH, on average": -0.41}, "most_positive_proton": {"on": "O", "ωB97M-V_charge_e": 0.416, "B3LYP-D4_bond_length_Å": 0.968}, "ωB97M-V_levels_eV": {"highest filled": -11.455, "lowest empty": 0.896}, "ωB97M-V_dipole_D": 6.82, "ωB97M-V_SMD_solvation_energy_kJ_per_mol": -258.4, "CCSD_T1_diagnostic": 0.0176, "B3LYP-D4_zero_point_energy_kJ_per_mol": 83.9, "symmetry_number": 2, "searched": {"relaxations by the learned potential": 704, "constitutions ranked by DFT": 18, "forms that DFT began to relax": 20}, "other_forms": [{"form": "[TaOF₄(H₂O)]⁻", "spin": "singlet", "shape": "octahedral", "donors": {"F": 4, "O": 1, "H₂O": 1}, "free_energy_above_it_with_no_outer_waters_kJ_per_mol": {"ωB97M-V": 10.9, "PBE0-D3(BJ)": 9.6, "r²SCAN-D4": 11.5, "LC-ωPBE-D3(BJ)": 14.0}}], "forms_compared_with_outer_waters": {"about": "Each is from its own search, and as DFT left it. Their free energies are by ωB97M-V and the learned potential's vibrations, and are unsure by about 10 kJ/mol. ", "forms": [{"form": "[TaF₄(OH)₂]⁻", "spin": "singlet", "shape": "octahedral", "donors": {"F": 4, "OH": 2}, "free_energy_kJ_per_mol": 0}, {"form": "[TaOF₄(H₂O)]⁻", "spin": "singlet", "shape": "octahedral", "donors": {"F": 4, "O": 1, "H₂O": 1}, "free_energy_kJ_per_mol": 13}]}, "its_clusters_with_outer_waters": [{"hydrogen_bonds_given_to_the_outer_waters": 2, "hydrogen_bonds_taken_from_them": 6, "ωB97M-V_charge_on_them_e": -0.09, "B3LYP-D4_bonds_to_the_centre_Å": {"F": [1.956, 1.97, 1.984, 1.988], "OH": [1.889, 1.939]}, "ωB97M-V_chemical_potential_less_that_with_no_outer_waters_kJ_per_mol": 4.1}]}, {"species": "HF", "spin": "singlet", "most_positive_proton": {"on": "F", "ωB97M-V_charge_e": 0.511, "B3LYP-D4_bond_length_Å": 0.936}, "ωB97M-V_most_negative_donor's_charge_e": -0.51, "ωB97M-V_levels_eV": {"highest filled": -14.327, "lowest empty": 2.126}, "ωB97M-V_dipole_D": 2.17, "ωB97M-V_SMD_solvation_energy_kJ_per_mol": -17.9, "CCSD_T1_diagnostic": 0.01, "B3LYP-D4_zero_point_energy_kJ_per_mol": 23.4, "symmetry_number": 1, "searched": {"relaxations by the learned potential": 88, "constitutions ranked by DFT": 1, "forms that DFT began to relax": 1}, "its_clusters_with_outer_waters": [{"hydrogen_bonds_given_to_the_outer_waters": 1, "hydrogen_bonds_taken_from_them": 2, "ωB97M-V_charge_on_them_e": 0.17, "ωB97M-V_chemical_potential_less_that_with_no_outer_waters_kJ_per_mol": -12.1}, {"hydrogen_bonds_given_to_the_outer_waters": 1, "hydrogen_bonds_taken_from_them": 1, "ωB97M-V_charge_on_them_e": 0.16, "ωB97M-V_chemical_potential_less_that_with_no_outer_waters_kJ_per_mol": -9.1}, {"hydrogen_bonds_given_to_the_outer_waters": 1, "hydrogen_bonds_taken_from_them": 2, "ωB97M-V_charge_on_them_e": 0.17, "ωB97M-V_chemical_potential_less_that_with_no_outer_waters_kJ_per_mol": -8.6}]}, {"species": "[TaF₅(OH)]⁻", "spin": "singlet", "coordination_number": 6, "shape": "octahedral", "opposite_each_other": ["F and F", "F and F", "F and OH"], "bonds_to_the_centre": [{"donor": "F", "B3LYP-D4_lengths_Å": [1.941, 1.942, 1.942, 1.942, 1.96], "ωB97M-V_bond_orders": [0.67, 0.67, 0.67, 0.67, 0.62]}, {"donor": "OH", "B3LYP-D4_lengths_Å": [1.88], "ωB97M-V_bond_orders": [1.02]}], "ωB97M-V_charges_e": {"Ta": 2.17, "F, on average": -0.57, "OH": -0.33}, "most_positive_proton": {"on": "O", "ωB97M-V_charge_e": 0.435, "B3LYP-D4_bond_length_Å": 0.963}, "ωB97M-V_levels_eV": {"highest filled": -12.022, "lowest empty": 0.917}, "ωB97M-V_dipole_D": 5.39, "ωB97M-V_SMD_solvation_energy_kJ_per_mol": -230.0, "CCSD_T1_diagnostic": 0.0175, "B3LYP-D4_zero_point_energy_kJ_per_mol": 57.4, "symmetry_number": 4, "searched": {"relaxations by the learned potential": 704, "constitutions ranked by DFT": 14, "forms that DFT began to relax": 8}, "B3LYP-D4_harmonic_wavenumbers_cm⁻¹": "98 108 151 166 173 213 244 260 265 294 304 515 537 537 539 592 717 3887", "B3LYP-D4_atoms_Å": "Ta 0.000 0.000 0.000; F -0.159 -1.822 0.653; F -0.067 1.845 -0.599; F -0.649 -0.568 -1.740; F 0.427 0.609 1.794; F -1.882 0.206 0.508; O 1.806 -0.222 -0.474; H 2.727 -0.415 -0.681", "its_clusters_with_outer_waters": [{"hydrogen_bonds_given_to_the_outer_waters": 1, "hydrogen_bonds_taken_from_them": 4, "ωB97M-V_charge_on_them_e": -0.02, "B3LYP-D4_bonds_to_the_centre_Å": {"F": [1.931, 1.95, 1.953, 1.955, 1.968], "OH": [1.879]}, "ωB97M-V_chemical_potential_less_that_with_no_outer_waters_kJ_per_mol": 10.0}], "the_first_cluster's_B3LYP-D4_atoms_Å": "Ta 0.000 0.000 0.000; F -0.466 -1.815 0.538; F 0.264 1.861 -0.539; F -0.775 -0.372 -1.754; F 0.551 0.402 1.807; F -1.821 0.548 0.504; O 1.719 -0.489 -0.580; H 2.371 -0.554 -1.358; O 0.618 1.343 -5.039; H 0.788 1.688 -5.929; H 1.013 0.431 -5.016; O 3.589 -2.964 -5.556; H 2.863 -2.320 -5.365; H 3.139 -3.797 -5.763; O 3.306 -0.593 -2.578; H 3.959 -1.328 -2.668; H 3.776 0.274 -2.682; O 4.696 -2.885 -3.069; H 4.370 -2.999 -4.000; H 5.657 -3.002 -3.100; O 1.697 -1.122 -4.732; H 2.239 -0.911 -3.931; H 0.983 -1.729 -4.407; O 0.456 -3.792 -1.409; H 1.438 -3.872 -1.304; H 0.174 -3.171 -0.715; O 3.183 -2.247 1.078; H 4.031 -1.826 1.289; H 2.672 -1.558 0.602; O 1.621 2.763 -2.883; H 1.244 2.270 -3.649; H 1.138 2.438 -2.101; O 3.162 -4.051 -1.040; H 3.274 -3.435 -0.279; H 3.712 -3.671 -1.760; O -0.240 -2.841 -3.863; H 0.018 -3.196 -2.972; H -0.277 -3.618 -4.442; O 4.212 1.933 -2.869; H 4.666 2.296 -2.094; H 3.290 2.302 -2.830; O -1.917 1.069 -3.900; H -1.074 1.211 -4.384; H -1.639 0.562 -3.116"}], "run_times": ["a search by a learned potential (OrbMol-v2, with a cheap continuum), with single points by B3LYP-D4 in C-PCM water in PySCF, 4 runs (2 to 12 atoms): 18 to 101 s each on 8 vCPUs (AMD EPYC).", "relaxation of the likeliest forms by B3LYP-D4 in C-PCM water, in PySCF, 6 runs (2 to 9 atoms): 16 to 444 s each on 4 vCPUs (AMD EPYC, Intel Xeon).", "a search by a learned potential (OrbMol-v2, with a cheap continuum), with single points and forces by B3LYP-D4 in C-PCM water in PySCF, 2 runs (11 to 12 atoms): 93 to 106 s each on 8 vCPUs (AMD EPYC, Intel Xeon).", "a search by a learned potential (OrbMol-v2, with a cheap continuum and a closed-shell stand-in for the centre), with single points by B3LYP-D4 in C-PCM water in PySCF, 2 runs (11 to 12 atoms): 82 to 83 s each on 8 vCPUs (AMD EPYC, Intel Xeon).", "a search by a learned potential (OrbMol-v2, with a cheap continuum and a closed-shell stand-in for the centre), with single points and forces by B3LYP-D4 in C-PCM water in PySCF, 2 runs (11 to 12 atoms): 79 to 96 s each on 8 vCPUs (AMD EPYC, Intel Xeon).", "vibrations by B3LYP-D4 in C-PCM water, in PySCF, 5 runs (2 to 9 atoms): 5 to 180 s each on 4 vCPUs (AMD EPYC).", "def2-TZVPD single points in PySCF, in four functionals in SMD water, and in ωB97M-V also in C-PCM and a vacuum, 9 runs (2 to 9 atoms): 9 to 176 s each on 4 vCPUs (AMD EPYC).", "a search for forms with more bound waters by a learned potential (OrbMol-v2, with a cheap continuum), with single points by B3LYP-D4 in C-PCM water in PySCF, 2 runs (11 to 12 atoms): 23 to 28 s each on 8 vCPUs (AMD EPYC).", "a search of outer waters by a learned potential (OrbMol-v2, with a cheap continuum), 6 runs (38 to 45 atoms): 374 to 795 s each on 32 vCPUs (AMD EPYC, Intel Xeon).", "relaxation with outer waters by B3LYP-D4 in C-PCM water, in PySCF, 9 runs (38 to 45 atoms): 313 to 1,219 s each on 16 vCPUs (AMD EPYC, Intel Xeon).", "a search of outer waters by a learned potential (OrbMol-v2, with a cheap continuum), with a closed-shell stand-in for the centre, 3 runs (44 to 45 atoms): 962 to 1,338 s each on 32 vCPUs (AMD EPYC).", "def2-TZVPD single points in PySCF, in three functionals in SMD water, 3 runs (44 to 45 atoms): 758 to 1,158 s each on 16 vCPUs (AMD EPYC).", "vibrations with outer waters by B3LYP-D4 in C-PCM water, in PySCF, 6 runs (38 to 45 atoms): 856 to 2,495 s each on 32 vCPUs (AMD EPYC).", "def2-TZVPD single points in PySCF, in three functionals in SMD water, 3 runs (38 atoms): 551 to 857 s each on 8 vCPUs (AMD EPYC, Intel Xeon).", "relaxation of the likeliest forms by B3LYP-D4 in C-PCM water, in PySCF (11 atoms): 174 s on 8 vCPUs (Intel Xeon)."]}